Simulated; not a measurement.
{"formula": "BaTiSi3O9", "space_group": "P-6c2", "property": "the elastic constants, and the bulk, shear and Young's moduli", "method": {"name": "small strains, starting from the crystal as relaxed in vdW-DF2", "program": "VASP 6.6.1", "run_in": "vdW-DF2", "as_run": ["VASP strained the relaxed crystal, in vdW-DF2."], "in_general": "The cell is strained slightly along each independent direction, its atoms are relaxed, and the elastic constants are read from the stresses, in the ground state's own method and magnetic order. The moduli are Hill's means for a dense polycrystal at 0 K. They say how a perfect crystal gives at first, and nothing of when it yields or breaks. Our DFT code, VASP or ABINIT gives the forces and stresses, and our own scripts fit the constants to them. Outside our DFT code they also relax the atoms, and they correct VASP's stress for its cutoff."}, "notes": ["VASP strained the relaxed crystal, in vdW-DF2."], "values": {"bulk_modulus_in_GPa": 107, "shear_modulus_in_GPa": 56, "Young's_modulus_in_GPa": 142}, "structure": {"cell": {"a": 6.778, "c": 9.949}, "sites": [["Ba", "2a", 0, 0, 0], ["Ti", "2c", "1/3", "2/3", 0], ["Si", "6k", 0.4487, 0.0454, 0.25], ["O", "6k", 0.4129, 0.2724, 0.25], ["O", "12l", 0.0954, 0.4211, 0.1134]], "relaxed_in": "vdW-DF2", "starting_structure": "a measured one from the Crystallography Open Database"}, "notes_on_the_results": {"notes": ["Elastic constants in GPa (atoms relaxed under strains of about 1%, x along a and y in the plane of a and b): C₁₁ = 177, C₁₂ = 62.0, C₁₃ = 73.5, C₃₃ = 198, C₄₄ = 53.4.", "A polycrystal, by Hill's mean: bulk modulus 107 GPa, shear modulus 55.7 GPa, Young's modulus 142 GPa, Poisson's ratio 0.28."]}, "run_times": {"this_calculation": ["The learned potential PET-OMat, finite-difference Hessian to precondition DFT's relaxation, 5 runs (28 atoms): 12 to 21 s each on 4 vCPUs, summing to 85 s.", "VASP, vdW-DF2 relaxation in a fixed cell for the elastic constants, 5 runs (28 atoms, 75 k-points): from 4.7 min (3 steps) to 10 min (4 steps) on 32 vCPUs (AMD EPYC), summing to 36 min.", "Together these used 19 vCPU-hours."]}}